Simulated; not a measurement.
{"formula": "Zr3MnAl3Ge2", "space_group": "P-62m", "property": "relaxed structure and formation energy", "method": {"name": "r²SCAN", "program": "dft", "known_error": "On magnetic metals in our tests, it missed measured formation enthalpies by 0.08 eV per atom and volumes by 2% on average. Its competing phases and elements may have used any of our builds. Put on one zero, their energies agreed within 0.13 meV per atom in nine of ten, but about one magnetic run in fifty ended in another state."}, "notes": ["A learned potential took the relaxation's first steps, and DFT finished it. No distortion of lower symmetry was looked for, except any that an order of spins or orbitals brings, so the crystal may be unstable against one.", "The hull is built from a list of measured and predicted phases of these elements, in the same method. Most of those were relaxed by a learned potential and then loosely by DFT, which in a few left the potential's cell as it was.", "In our tests the cohesive energies of 22 transition metals missed by 0.4 eV per atom on average, and a compound carries its elements' errors in proportion.", "The states at the Fermi level are averaged over about 0.1 eV.", "Our list of phases has no other structure of this formula, so none was compared.", "r²SCAN can give a metal moments that are too large, or that the real one lacks, and can choose the wrong order."], "values": {"formation_energy_eV_per_atom": -0.597, "energy_above_hull_meV_per_atom": 70, "cohesive_energy_eV_per_atom": 4.91, "band_gap_eV": 0.0, "states_at_fermi_level_per_eV_per_atom": 0.4, "unenhanced_sommerfeld_coefficient_mJ_per_K2_per_mol_of_atoms": 0.94, "density_g_per_cm3": 5.96, "volume_Å3_per_atom": 17.17, "magnetic_order": "antiferromagnetic", "kind_of_order_is_decided_in_this_method": true, "net_moment_μB_per_formula_unit": 0.0, "dimensions_of_bonding": 3, "is_polar": false, "nearest_neighbours_Å": {"Mn–Al": 2.53, "Al–Ge": 2.63, "Zr–Mn": 2.68}, "neighbours": {"Zr": "1 Mn at 2.68 Å, 4 Ge at 2.86 Å, 6 Al (4 at 3.07 and 2 at 3.16 Å) and 4 Zr at 3.53 Å", "Mn": "6 Al at 2.53 Å and 3 Zr at 2.68 Å", "Al": "2 Mn at 2.53 Å, 2 Ge at 2.63 Å, 2 Al at 2.68 Å and 6 Zr (4 at 3.07 and 2 at 3.16 Å)", "Ge": "3 Al at 2.63 Å and 6 Zr at 2.86 Å"}, "shortest_distances_of_other_pairs_Å": {"Ge–Ge": 3.86}, "lowest_mixture_of_other_formulas": [{"formula": "ZrMn2Al5", "space_group": "I4/mmm", "share_of_atoms": 0.444, "formation_energy_eV_per_atom": -0.431, "structure_is_by_analogy": true}, {"formula": "Zr5Ge4", "space_group": "P4_12_12", "share_of_atoms": 0.333, "formation_energy_eV_per_atom": -0.921, "structure_is_from": "the Materials Project"}, {"formula": "ZrGe", "space_group": "Pnma", "share_of_atoms": 0.148, "formation_energy_eV_per_atom": -0.875, "structure_is_from": "the Materials Project"}, {"formula": "ZrAl3", "space_group": "I4/mmm", "share_of_atoms": 0.074, "formation_energy_eV_per_atom": -0.525, "structure_is_from": "the Materials Project"}], "energy_above_that_mixture_meV_per_atom": 70}, "structure": {"cell": {"a": 6.678, "c": 4}, "sites": [["Zr", "3f", 0.4012, 0, 0], ["Mn", "1a", 0, 0, 0], ["Al", "3g", 0.7681, 0, 0.5], ["Ge", "2d", "1/3", "2/3", 0.5]], "relaxed_in": "r²SCAN", "before_relaxation": {"source": "a calculated one from the Alexandria database", "space_group": "P-62m", "cell": {"a": 6.697, "c": 4.013}, "sites": [["Zr", "3f", 0.3966, 0, 0], ["Mn", "1a", 0, 0, 0], ["Al", "3g", 0.7696, 0, 0.5], ["Ge", "2d", "1/3", "2/3", 0.5]]}}, "notes_on_the_results": {"notes": ["The formation energy is relative to ω-Zr (lower in r²SCAN than its usual form), antiferromagnetic δ-Mn (lower in r²SCAN than its usual form), fcc Al and diamond Ge."]}, "run_times": {"relaxation_and_ground_state": ["The learned potential PET-OMat, first guess at the structure, which DFT may not use (9 atoms): 12 s on 4 vCPUs (AMD EPYC).", "r²SCAN single point, 6 runs (9 atoms): from 10 s (360 k-points, light settings) to 40 s (768 k-points, spin-polarised) on 4 vCPUs (AMD EPYC), summing to 2.1 min.", "r²SCAN single point, 5 runs (18 atoms): from 10 s (180 k-points, light settings) to 26 s (300 k-points, spin-polarised) on 16 vCPUs (AMD EPYC), summing to 98 s.", "r²SCAN relaxation (9 atoms, 360 k-points, 5 steps): 24 s on 4 vCPUs (AMD EPYC).", "r²SCAN relaxation, 2 runs (spin-polarised): 23 s (9 atoms, 243 k-points, 9 steps) and 29 s (18 atoms, 128 k-points, 6 steps) on 16 vCPUs (AMD EPYC).", "r²SCAN single point with band energies (18 atoms, 300 k-points, bands at 131 k-points, spin-polarised): 63 s on 16 vCPUs (AMD EPYC).", "Together these used 68 vCPU-minutes."]}}